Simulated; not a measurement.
{"formula": "InSb2Se", "space_group": "Cm", "property": "band gap", "method": {"name": "HSE06, without phonons or spin–orbit coupling, but for the values that name the coupling", "program": "dft", "known_error": "In our tests HSE06 closed several narrow gaps, of up to 0.3 eV, and an optical one of 0.75 eV. A zero can also be false where the real crystal has a lower symmetry."}, "notes": ["The calculation keeps the crystal's symmetry, so it could miss a gap that needs orbitals or charges to order, or atoms to pair."], "structure": {"cell": {"a": 14.335, "b": 4.212, "c": 7.913, "beta": 106.58}, "sites": [["In", "2a", 0, 0, 0], ["In", "2a", 0.2546, 0, 0.7437], ["Sb", "2a", 0.1058, 0, 0.4034], ["Sb", "2a", 0.3578, 0, 0.1379], ["Sb", "2a", 0.4933, 0, 0.4934], ["Sb", "2a", 0.7428, 0, 0.2357], ["Se", "2a", 0.6131, 0, 0.9224], ["Se", "2a", 0.8629, 0, 0.6793]], "relaxed_in": "r²SCAN+rVV10", "starting_structure": "a calculated one from the Alexandria database"}, "values": {"band_gap_eV": 0.0, "band_gap_with_spin_orbit_eV": 0.0}, "ground_state": {"method": "r²SCAN+rVV10", "program": "dft", "energy_above_hull_meV_per_atom": 95, "band_gap_eV": 0.0, "band_gap_with_spin_orbit_eV": 0.0, "magnetic_order": "none"}, "notes_on_the_results": {"notes": ["When HSE06 is made self-consistent with spin–orbit coupling, there is still no gap."]}, "run_times": {"this_property": ["HSE06 single point with band energies (8 atoms, 80 k-points, bands at 11 k-points): 69 s on 16 vCPUs (Intel Xeon).", "r²SCAN+SOC single point with band energies (8 atoms, 135 k-points, with a search for the band edges over many further k-points): 34 s on 16 vCPUs (Intel Xeon).", "HSE06+SOC single point with band energies (8 atoms, 80 k-points, bands at 5 k-points): 4.7 min on 32 vCPUs (Intel Xeon).", "r²SCAN single point (8 atoms, 36 k-points): 9 s on 4 vCPUs (Intel Xeon).", "r²SCAN single point (8 atoms, 432 k-points): 10 s on 16 vCPUs (AMD EPYC).", "r²SCAN single point with band energies (8 atoms, 200 k-points, bands at 282 k-points): 13 s on 16 vCPUs (AMD EPYC).", "Together these used 3.1 vCPU-hours."]}}